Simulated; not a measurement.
{"formula": "C6H8N2O4", "space_group": "P2_1/c", "property": "electric field gradients and quadrupole couplings", "method": {"name": "r²SCAN+rVV10", "program": "dft", "known_error": "In our tests on 74 crystals, 83 quadrupole couplings of various elements lay typically 10% from the measured ones, and within 25% four times in five, though small ones can be far off."}, "notes": ["The gradients are for atoms at rest. Vzz is the tensor's principal value of largest size. A coupling is the size of eQVzz/h, for the isotope's tabulated quadrupole moment Q (Stone, IAEA, INDC(NDS)-0833, 2021). A site's number counts its element's sites in the structure's order.", "Our tests had no ²H, and no ¹⁴N in a molecule. Where water or a CH₃, NH₃ or NH₄ group turns, a measured coupling is an average, and can be far smaller.", "The remaining notes are on the crystal's structure and ground state.", "In a crystal of molecules, the gap in r²SCAN+rVV10 was typically 35 to 45% narrower than by G₀W₀ in our tests."], "values": {"sites": {"C1": {"Vzz_1e21_V_per_m2": 3.53, "asymmetry": 0.3}, "C2": {"Vzz_1e21_V_per_m2": -3.5, "asymmetry": 0.27}, "C3": {"Vzz_1e21_V_per_m2": 1.27, "asymmetry": 0.48}, "H1": {"Vzz_1e21_V_per_m2": 2.76, "asymmetry": 0.06, "isotope": "2H", "quadrupole_coupling_size_MHz": 0.191, "highest_NQR_line_MHz": 0.146}, "H2": {"Vzz_1e21_V_per_m2": 2.73, "asymmetry": 0.04, "isotope": "2H", "quadrupole_coupling_size_MHz": 0.189, "highest_NQR_line_MHz": 0.143}, "H3": {"Vzz_1e21_V_per_m2": 2.77, "asymmetry": 0.06, "isotope": "2H", "quadrupole_coupling_size_MHz": 0.192, "highest_NQR_line_MHz": 0.147}, "H4": {"Vzz_1e21_V_per_m2": 2.75, "asymmetry": 0.03, "isotope": "2H", "quadrupole_coupling_size_MHz": 0.19, "highest_NQR_line_MHz": 0.144}, "O1": {"Vzz_1e21_V_per_m2": -21.6, "asymmetry": 0.73, "isotope": "17O", "quadrupole_coupling_size_MHz": 13.4, "highest_NQR_line_MHz": 3.7}, "O2": {"Vzz_1e21_V_per_m2": -22.2, "asymmetry": 0.65, "isotope": "17O", "quadrupole_coupling_size_MHz": 13.8, "highest_NQR_line_MHz": 3.86}, "N": {"Vzz_1e21_V_per_m2": -2.51, "asymmetry": 0.25, "Vzz_axis": "at 61° to its shortest bond (to O)", "isotope": "14N", "quadrupole_coupling_size_MHz": 1.24, "highest_NQR_line_MHz": 1.01}}}, "structure": {"cell": {"a": 5.256, "b": 5.929, "c": 12.321, "beta": 104.42}, "sites": [["C", "4e", 0.022, 0.018, 0.0588], ["C", "4e", 0.2049, 0.1624, 0.1166], ["C", "4e", 0.3896, 0.1932, 0.5759], ["H", "4e", 0.0933, 0.0748, 0.8946], ["H", "4e", 0.3582, 0.0163, 0.5939], ["H", "4e", 0.3643, 0.2137, 0.4861], ["H", "4e", 0.4078, 0.7333, 0.8805], ["O", "4e", 0.0736, 0.0762, 0.2795], ["O", "4e", 0.4079, 0.2041, 0.7918], ["N", "4e", 0.2288, 0.1775, 0.2372]], "relaxed_in": "r²SCAN+rVV10", "starting_structure": "a measured one from the Crystallography Open Database"}, "ground_state": {"method": "r²SCAN+rVV10", "program": "dft", "energy_above_hull_meV_per_atom": 540, "magnetic_order": "none"}, "notes_on_the_results": {"notes": ["By Löwdin's projections, N's p orbital along the axis of Vzz holds 1.13 electrons, and the two across it 1.06 each on average. These counts move charge from anions to cations, so they compare only between sites with like neighbours, and to about 0.03 electron. In our tests an imbalance of under 0.2 electron followed the gradient poorly.", "The remaining notes are on the crystal's structure and ground state.", "Its volume ends 8% smaller than in the measured structure from which it began. The calculation leaves out thermal and zero-point expansion.", "Another structure of this formula, a measured one (COD 7103920) in space group P2_1/c too, made of separate CH₂O₂ and C₄H₄N₂ groups, lies 298 meV per atom below the crystal."]}, "run_times": {"this_property": ["r²SCAN+rVV10 single point with electric field gradients (40 atoms, 112 k-points): 15 s on 16 vCPUs (Intel Xeon).", "r²SCAN+rVV10 single point (40 atoms, 112 k-points): 19 s on 16 vCPUs (Intel Xeon).", "Together these used 9.1 vCPU-minutes."]}}